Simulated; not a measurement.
{"formula": "LaMgAgIn", "space_group": "F-43m", "property": "orbital make-up of the electronic states", "method": {"name": "r²SCAN, with Löwdin's projections of the states", "program": "our DFT code", "known_error": "In our tests on 61 crystals, our DFT code and VASP agreed within 0.05 eV on a centre and 1 point on a share nine times in ten, but another choice of orbitals often changes a share by 10 to 60% of itself, and typically moves a centre by 0.1 eV, or by 0.3 for an early metal's d and 0.7 for a metal's p."}, "notes": ["Our DFT code projects the states on free atoms' orbitals, made orthogonal by Löwdin's method, and our own script averages over energy, so counts and shares are approximate.", "A shell's centre is the mean energy of the middle 80% of its filled states, over all its element's atoms, and its marks are the means around their 10% and 90% points. Its count includes its share of the bonds, so a formally empty shell has one too.", "Energies are from the Fermi level, and states are counted down to −12 eV, or −17 for La 5d, In 5s and In 5p. A shell may have gaps between its marks, so its centre is a mean and needn't be a level. Weight in a distant band can pull a mark far out, and the centre too.", "Densities of states are of both spins, and are converged to about 5%, except beside narrow peaks and in dips. Those at the Fermi level are averaged over about 0.1 eV, so beside a steep edge they take in its tail.", "The rest of the states lies in shells that aren't named, such as most elements' outer s, or in no orbital, as between the atoms. Most metals' empty p shells aren't projected on, so their neighbours' counts and shares take in part of that weight.", "The d shell of La is wide enough to take in part of the neighbours' states, so its weight in the filled states and at the Fermi level can be too high.", "The f shell of La is empty in the free atom, so its count is mixed in from other states, and its weight in the filled states and at the Fermi level depends much on the projection.", "These states are calculated without spin–orbit coupling, which would split In 5p."], "structure": {"cell": {"a": 7.365}, "sites": [["La", "4a", 0, 0, 0], ["Mg", "4b", 0.5, 0.5, 0.5], ["Ag", "4c", 0.25, 0.25, 0.25], ["In", "4d", 0.75, 0.75, 0.75]], "relaxed_in": "r²SCAN", "starting_structure": "a calculated one from the Alexandria database"}, "values": {"filled_shells": {"La 5d": {"electrons_per_atom": 2.7, "centre_eV": -2.16, "lower_mark_eV": -5.5, "upper_mark_eV": -0.5}, "La 4f": {"electrons_per_atom": 0.1, "centre_eV": -1.6, "lower_mark_eV": -5.0, "upper_mark_eV": -0.2}, "Ag 4d": {"electrons_per_atom": 9.8, "centre_eV": -4.98, "lower_mark_eV": -5.3, "upper_mark_eV": -4.6}, "In 5s": {"electrons_per_atom": 1.3, "centre_eV": -5.58, "lower_mark_eV": -6.7, "upper_mark_eV": -3.1}, "In 5p": {"electrons_per_atom": 2.6, "centre_eV": -1.87, "lower_mark_eV": -4.2, "upper_mark_eV": -0.6}}, "states_at_the_fermi_level_per_eV_per_atom": 0.41, "mean_states_per_eV_per_atom_in_ranges_from_the_fermi_level": {"−1.5 to 0 eV": 0.53, "−0.3 to 0 eV": 0.34, "0 to 0.3 eV": 0.5, "0 to 1.5 eV": 0.54}, "shares_at_the_fermi_level_percent": {"La 5d": 43, "In 5p": 28, "La 4f": 6, "Ag 4d": 2, "In 5s": 1, "the rest": 19}, "states_at_the_fermi_level_per_eV_per_atom_of_its_element": {"La 5d": 0.7, "La 4f": 0.1, "Ag 4d": 0.039, "In 5s": 0.016, "In 5p": 0.45}}, "ground_state": {"method": "r²SCAN", "program": "our DFT code", "energy_above_hull_meV_per_atom": 53, "magnetic_order": "none"}, "notes_on_the_results": {"notes": ["Within 1.5 eV of the Fermi level the density of states, per eV and atom and averaged over about 0.1 eV, is highest (1.10) at −1.05 eV. It stays above half of that from −1.43 to −0.83 eV. Within 1.5 eV of the Fermi level it is lowest (0.26) at +0.60 eV."]}, "run_times": {"this_property": ["Our DFT code, r²SCAN single point with density of states (4 atoms, 8×8×8 k-mesh, 16×16×16 k-mesh for the density of states): 16 s on 4 vCPUs (AMD EPYC)."]}}